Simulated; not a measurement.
{"formula": "Mg2Cu4Al3", "space_group": "Cmce", "property": "relaxed structure and formation energy", "method": {"name": "r²SCAN", "program": "dft", "known_error": "On alloys and other crystals with few anions or none in our tests, it missed measured formation enthalpies by 0.05 eV per atom and volumes by 1.5% on average. Its competing phases and elements may have used any of our builds. Put on one zero, their energies agreed within 0.13 meV per atom in nine of ten, but about one magnetic run in fifty ended in another state."}, "notes": ["A learned potential took the relaxation's first steps, and DFT finished it. No distortion of lower symmetry was looked for, except any that an order of spins or orbitals brings, so the crystal may be unstable against one.", "The hull is built from a list of measured and predicted phases of these elements, in the same method. Most of those were relaxed by a learned potential and then loosely by DFT, which in a few left the potential's cell as it was.", "In our tests the cohesive energies of 22 transition metals missed by 0.4 eV per atom on average, and a compound carries its elements' errors in proportion.", "The states at the Fermi level are averaged over about 0.1 eV.", "A label such as Cu1 counts that element's sites, in the structure's order.", "The formation energy is relative to hcp Mg, fcc Cu and fcc Al.", "Our list of phases has no other structure of this formula, so none was compared."], "structure": {"cell": {"a": 5.272, "b": 15.38, "c": 6.673}, "sites": [["Mg", "8f", 0, 0.0903, 0.3925], ["Cu", "8e", 0.25, 0.4217, 0.25], ["Cu", "8f", 0, 0.1618, 0.0132], ["Al", "4a", 0, 0, 0], ["Al", "8e", 0.25, 0.2566, 0.25]], "relaxed_in": "r²SCAN", "before_relaxation": {"source": "a calculated one from the Alexandria database", "space_group": "Cmce", "cell": {"a": 5.325, "b": 15.496, "c": 6.74}, "sites": [["Mg", "8f", 0, 0.0918, 0.3936], ["Cu", "8e", 0.25, 0.4221, 0.25], ["Cu", "8f", 0, 0.1619, 0.0154], ["Al", "4a", 0, 0, 0], ["Al", "8e", 0.25, 0.2571, 0.25]]}}, "values": {"formation_energy_eV_per_atom": -0.174, "energy_above_hull_meV_per_atom": 70, "cohesive_energy_eV_per_atom": 3.48, "band_gap_eV": 0.0, "states_at_fermi_level_per_eV_per_atom": 0.35, "unenhanced_sommerfeld_coefficient_mJ_per_K2_per_mol_of_atoms": 0.82, "density_g_per_cm3": 4.71, "volume_Å3_per_atom": 15.03, "magnetic_order": "none", "dimensions_of_bonding": 3, "is_polar": false, "nearest_neighbours_Å": {"Cu–Al": 2.44, "Mg–Cu": 2.73}, "neighbours": {"Mg": "7 Cu at 2.73 to 3.06 Å, 5 Al (1 at 2.96, 2 at 3.03 and 2 at 3.06 Å) and 3 Mg (1 at 3.13 and 2 at 3.25 Å)", "Cu1": "3 Al (2 at 2.44 and 1 at 2.54 Å), 4 Cu (2 at 2.54 and 2 at 2.64 Å) and 4 Mg (2 at 2.73 and 2 at 3.06 Å)", "Cu2": "5 Al (1 at 2.49, 2 at 2.52 and 2 at 2.53 Å), 2 Cu at 2.54 Å and 3 Mg (1 at 2.76 and 2 at 2.92 Å)", "Al1": "6 Cu (4 at 2.44 and 2 at 2.49 Å) and 6 Mg (2 at 2.96 and 4 at 3.06 Å) [icosahedron]", "Al2": "5 Cu (2 at 2.52, 2 at 2.53 and 1 at 2.54 Å), 2 Al at 2.64 Å and 2 Mg at 3.03 Å"}, "lowest_mixture_of_other_formulas": [{"formula": "Mg2Cu6Al5", "space_group": "Pm-3", "share_of_atoms": 0.619, "formation_energy_eV_per_atom": -0.255, "structure_is_from": "the Materials Project"}, {"formula": "Mg3Cu4Al2", "space_group": "C2/m", "share_of_atoms": 0.286, "formation_energy_eV_per_atom": -0.23, "structure_is_from": "the Materials Project"}, {"formula": "MgCuAl", "space_group": "Cmcm", "share_of_atoms": 0.095, "formation_energy_eV_per_atom": -0.215, "structure_is_from": "our own calculations"}], "energy_above_that_mixture_meV_per_atom": 70}, "notes_on_the_results": {"notes": ["No lower state came from starting with parallel spins."]}, "run_times": {"relaxation_and_ground_state": ["The learned potential PET-MAD, first guess at the structure, which DFT may not use (18 atoms): 17 s on 4 vCPUs (AMD EPYC).", "r²SCAN single point, 2 runs (18 atoms): 25 s (144 k-points, light settings) and 27 s (36 k-points, spin-polarised) on 4 vCPUs (Intel Xeon).", "r²SCAN single point, 3 runs (18 atoms): from 11 s to 17 s (both of those: 144 k-points, spin-polarised, light settings) on 16 vCPUs, summing to 39 s.", "r²SCAN relaxation, 2 runs (18 atoms): 21 s (144 k-points, 5 steps) and 35 s (320 k-points, 4 steps) on 16 vCPUs (Intel Xeon).", "r²SCAN single point with band energies (18 atoms, 162 k-points, bands at 152 k-points): 16 s on 16 vCPUs (AMD EPYC).", "Together these used 34 vCPU-minutes."]}}